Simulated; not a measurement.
{"formula": "GaN", "crystal": "GaN", "space_group": "P6_3mc", "property": "how much a point defect lowers the lattice thermal conductivity", "of": {"defect": "Ca on Ga's site", "site": "2b (0.3333, 0.6667, 0)", "charge": -1, "unpaired_electrons": 0, "guest's_distance_from_that_site_in_r²SCAN_Å": 0.04, "masses_amu": {"Ca": 40.1, "Ga": 69.7}, "1e20_per_cm3_as_percent_of_the_atoms": 0.11}, "series": ["Defects on Ga's site in GaN, at a charge of −1, as scatterers of heat", "Ca on Ga's site in GaN, at each charge, as a scatterer of heat", "Ca on Ga's site in different crystals, at a charge of −1, as a scatterer of heat"], "method": {"programs": "VASP 6.6.1 for the forces, phono3py 4.13 for three-phonon scattering and the Boltzmann equation, FourPhonon 1.3 for four-phonon scattering, and our own scripts for the sum over the three lowest branches, isotope scattering (by Tamura's formula), relaxations, force constants and T-matrix", "steps": ["The defect's spin and starting structure were taken from a separate search of ours in VASP, among several structures. By that search's energies in r²SCAN, set against HSE06's band edges, this is its stable charge for Fermi levels from 0.74 to 3.21 eV above the valence-band top, in a gap of 3.21 eV.", "It was relaxed in r²SCAN in supercells of 72 and 192 sites, and from r²SCAN's structure in HSE06 and in PBEsol in 72, each at that method's own lattice constants, in a uniform background charge. Since one k-point can distort a defect in the small supercell, r²SCAN relaxed it there with 3 symmetric ones, and the force that one alone then leaves was taken out of the other two methods' relaxations. Its distances and stretching constants are given for the large supercell in r²SCAN, and for the small one in the other two.", "In each of those, force constants were calculated for the guest and its first neighbours, and for any far-moved or spin-bearing atoms and their neighbours, by moves of ±0.02 Å, with symmetry used for equivalent atoms. In r²SCAN's small supercell that was done for the nearest 18 atoms, out to about the second neighbours, and every method takes the outer ones' part from there. HSE06 and PBEsol take the change from the small supercell to the large one from r²SCAN. Further out, to about 9 Å, the change in the force constants comes from the defect's strain and the pure crystal's third-order constants.", "Each phonon's rate of scattering is the T-matrix's, which holds to all orders for one defect in an endless crystal (after Mingo and others, 2010). It's averaged over the defect's orientations, multiplied by the concentration, and added to the phonon's other rates. A rate that is given for a frequency is a weighted mean over the phonons within about 12% of it, each scaled to it as the fourth power (or within about 20% and as the square, for the pure crystal's). So near a sharp resonance it can be far from the rate at that very frequency. Mass and bonds interfere, so their separate parts don't add up to the whole. A resonance here is a frequency at which one scattering channel's phase shift rises through an odd multiple of π/2, where that channel scatters as strongly as it can. It may be sharp or very broad, and is counted only if the shift goes on by at least 0.1π before it falls back. The shifts are found with the crystal's spectrum smoothed over about 0.2% of its highest frequency, so a resonance that needs a sharper feature of that spectrum, such as a flat band's edge, isn't counted. In 200 tests on coarser grids of frequencies and wavevectors, 96% gave the same result within 3%. In the others the lowest resonance moved by up to 60%, or was found on only one grid.", "The pure crystal was relaxed in each method, at 0 K and with no thermal expansion. HSE06's was relaxed in r²SCAN with the hybrid's change in the forces and stress added, as found in a supercell of 72 atoms.", "Its harmonic force constants come from moving each atom by ±0.02 Å, in r²SCAN in a supercell of 192 atoms. HSE06's and PBEsol's are those, plus the method's own difference from r²SCAN in 72 atoms. Each supercell has one k-point, away from Γ, and a cutoff of 420 eV. The dipoles' long-range part has VASP's Born charges in PBEsol, and the electronic permittivity in r²SCAN from our DFT code. It's multiplied by 1.05 in HSE06 and 0.91 in PBEsol, as fitted to their distant force constants.", "Its third- and fourth-order constants were fitted to the forces in small, randomly shaken supercells, in r²SCAN and in PBEsol. HSE06 has no fit of its own. It takes r²SCAN's, with the third order multiplied by 0.99, the ratio of the two methods' cubic forces in one shaken supercell.", "The conductivity is the lattice's alone, with three-phonon, four-phonon and natural isotope scattering, and is a mean over directions unless one is named. Relaxation times were summed over a mesh of 10,935 wavevectors, except in the three lowest branches, which our own script summed over 6,000 distinct ones that crowd towards Γ. There the three- and four-phonon rates are interpolated, with the three-phonon ones near Γ calculated on meshes two and four times as fine. For longer waves than were calculated, both are taken to fall as the square of the frequency. What the full solution of the Boltzmann equation adds to the relaxation times' result was taken from a mesh of 2,025 wavevectors, and the tunnelling between branches was added."], "known_error": "This method missed our pass mark against measurements at 300 K. For 11 impurities that give few free carriers, r²SCAN's added thermal resistivity is typically off by a factor of 1.6, either way, where the mark was 1.5. The worst three are off by 2.5 to 3, and the conductivity itself typically by 22%. Of 21 pairs of their samples that differ clearly, 15 are in the right order. A twelfth impurity gave no result. It's much worse for dopants that give free carriers. For five in Si, 3C-SiC and GaN, the measured added resistivity is typically four times r²SCAN's, and can be far more, probably because the carriers' own scattering is left out. So these values aren't those of a crystal with that many free carriers. The change in the force constants is cut off beyond the nearest atoms, in every method alike. Against r²SCAN's own forces for a frozen sound wave, on ten dopants, that put the bonds' part of the scattering off by about 10% in the middle of the acoustic band, and by a typical factor of 1.5 (2.7 at worst) at the lowest frequencies tested, either way. Against published calculations of 12 defects, r²SCAN's added resistivity is within 40% for nine. For three shallow dopants it's about two to four times smaller than theirs, which we haven't explained."}, "results": {"r²SCAN": {"mean_conductivity_at_300_K_without_free_carriers_W_per_m_K": {"pure": 236, "1e17 per cm³": 236, "1e18 per cm³": 234, "1e19 per cm³": 213, "1e20 per cm³": 130, "1e21 per cm³": 43.8}, "defects_per_cm3_that_lower_it_by": {"a tenth": 1e+19, "half": 1.3e+20}, "with_1e20_defects_per_cm3": {"fall_at_300_K_percent": 45, "added_thermal_resistivity_at_300_K_m_K_per_kW": 3.5, "conductivity_at_300_K_with_part_of_the_scattering_W_per_m_K": {"the change of mass alone": 187, "the change of the bonds alone": 120}, "other_conductivities_W_per_m_K": {"across c, at 300 K": {"pure": 234, "with_defects": 130}, "along c, at 300 K": {"pure": 241, "with_defects": 129}, "at 200 K": {"pure": 388, "with_defects": 178}, "at 400 K": {"pure": 169, "with_defects": 104}, "at 600 K": {"pure": 106, "with_defects": 74.1}, "with boundaries that limit free paths to 20 nm, at 300 K": {"pure": 21.3, "with_defects": 17.9}, "with boundaries that limit free paths to 100 nm, at 300 K": {"pure": 61.5, "with_defects": 42.9}, "with boundaries that limit free paths to 1000 nm, at 300 K": {"pure": 147, "with_defects": 81.1}}, "below_which_half_of_the_heat_is_carried_by_relaxation_times_at_300_K": {"frequency_THz": {"pure": 3.5}, "free_path_nm": {"pure": 350}}, "mean_scattering_rates_of_phonons_at_300_K_per_ns": {"1 THz": {"by_the_defects": 0.17, "by_their_mass_alone": 0.008, "by_their_bonds_alone": 0.17, "in_the_pure_crystal": 1.3}, "1.5 THz": {"by_the_defects": 0.88, "by_their_mass_alone": 0.041, "by_their_bonds_alone": 0.94, "in_the_pure_crystal": 2.2}, "2 THz": {"by_the_defects": 3.0, "by_their_mass_alone": 0.13, "by_their_bonds_alone": 3.8, "in_the_pure_crystal": 3.9}, "3 THz": {"by_the_defects": 24, "by_their_mass_alone": 0.69, "by_their_bonds_alone": 70, "in_the_pure_crystal": 12}, "4 THz": {"by_the_defects": 79, "by_their_mass_alone": 2.8, "by_their_bonds_alone": 87, "in_the_pure_crystal": 30}, "6 THz": {"by_the_defects": 20, "by_their_mass_alone": 23, "by_their_bonds_alone": 30, "in_the_pure_crystal": 27}}}, "lowest_resonance": {"frequency_THz": 3.9}, "the_guest's_neighbours": [{"to": "3 N", "distance_Å": 2.22, "stretching_constant_eV_per_Å2": 8.1}, {"to": "1 N", "distance_Å": 2.25, "stretching_constant_eV_per_Å2": 7.1}], "Ga's_neighbours_in_the_pure_crystal": [{"to": "4 N", "distance_Å": 1.95, "stretching_constant_eV_per_Å2": 8.2}], "principal_stiffnesses_against_moving_that_atom_alone_eV_per_Å2": {"Ca": [13.3, 15.6, 15.6], "Ga in the pure crystal": [18.7, 19.2, 19.2]}}, "HSE06": {"mean_conductivity_at_300_K_without_free_carriers_W_per_m_K": {"pure": 234, "1e17 per cm³": 234, "1e18 per cm³": 232, "1e19 per cm³": 213, "1e20 per cm³": 133, "1e21 per cm³": 46.0}, "defects_per_cm3_that_lower_it_by": {"a tenth": 1.1e+19, "half": 1.4e+20}, "with_1e20_defects_per_cm3": {"fall_at_300_K_percent": 43, "added_thermal_resistivity_at_300_K_m_K_per_kW": 3.3, "conductivity_at_300_K_with_part_of_the_scattering_W_per_m_K": {"the change of mass alone": 190, "the change of the bonds alone": 123}, "other_conductivities_W_per_m_K": {"across c, at 300 K": {"pure": 235, "with_defects": 135}, "along c, at 300 K": {"pure": 234, "with_defects": 129}, "at 200 K": {"pure": 390, "with_defects": 185}, "at 400 K": {"pure": 167, "with_defects": 105}, "at 600 K": {"pure": 104, "with_defects": 74.4}, "with boundaries that limit free paths to 20 nm, at 300 K": {"pure": 21.5, "with_defects": 18.1}, "with boundaries that limit free paths to 100 nm, at 300 K": {"pure": 60.9, "with_defects": 42.9}, "with boundaries that limit free paths to 1000 nm, at 300 K": {"pure": 144, "with_defects": 80.9}}, "below_which_half_of_the_heat_is_carried_by_relaxation_times_at_300_K": {"frequency_THz": {"pure": 3.4}, "free_path_nm": {"pure": 370}}, "mean_scattering_rates_of_phonons_at_300_K_per_ns": {"1 THz": {"by_the_defects": 0.15, "by_their_mass_alone": 0.0077, "by_their_bonds_alone": 0.15, "in_the_pure_crystal": 1.2}, "1.5 THz": {"by_the_defects": 0.8, "by_their_mass_alone": 0.039, "by_their_bonds_alone": 0.85, "in_the_pure_crystal": 2.1}, "2 THz": {"by_the_defects": 2.7, "by_their_mass_alone": 0.12, "by_their_bonds_alone": 3.3, "in_the_pure_crystal": 3.9}, "3 THz": {"by_the_defects": 20, "by_their_mass_alone": 0.66, "by_their_bonds_alone": 53, "in_the_pure_crystal": 12}, "4 THz": {"by_the_defects": 75, "by_their_mass_alone": 2.6, "by_their_bonds_alone": 97, "in_the_pure_crystal": 30}, "6 THz": {"by_the_defects": 20, "by_their_mass_alone": 22, "by_their_bonds_alone": 31, "in_the_pure_crystal": 29}}}, "lowest_resonance": {"frequency_THz": 4.1}, "the_guest's_neighbours": [{"to": "3 N", "distance_Å": 2.19, "stretching_constant_eV_per_Å2": 8.7}, {"to": "1 N", "distance_Å": 2.23, "stretching_constant_eV_per_Å2": 7.3}], "Ga's_neighbours_in_the_pure_crystal": [{"to": "3 N", "distance_Å": 1.94, "stretching_constant_eV_per_Å2": 8.1}, {"to": "1 N", "distance_Å": 1.95, "stretching_constant_eV_per_Å2": 7.6}], "principal_stiffnesses_against_moving_that_atom_alone_eV_per_Å2": {"Ca": [13.3, 15.8, 15.8], "Ga in the pure crystal": [18.4, 19.4, 19.4]}}, "PBEsol": {"mean_conductivity_at_300_K_without_free_carriers_W_per_m_K": {"pure": 221, "1e17 per cm³": 221, "1e18 per cm³": 218, "1e19 per cm³": 201, "1e20 per cm³": 126, "1e21 per cm³": 43.4}, "defects_per_cm3_that_lower_it_by": {"a tenth": 1.1e+19, "half": 1.4e+20}, "with_1e20_defects_per_cm3": {"fall_at_300_K_percent": 43, "added_thermal_resistivity_at_300_K_m_K_per_kW": 3.4, "conductivity_at_300_K_with_part_of_the_scattering_W_per_m_K": {"the change of mass alone": 177, "the change of the bonds alone": 117}, "other_conductivities_W_per_m_K": {"across c, at 300 K": {"pure": 220, "with_defects": 127}, "along c, at 300 K": {"pure": 223, "with_defects": 124}, "at 200 K": {"pure": 367, "with_defects": 175}, "at 400 K": {"pure": 157, "with_defects": 99.5}, "at 600 K": {"pure": 97.0, "with_defects": 70.0}, "with boundaries that limit free paths to 20 nm, at 300 K": {"pure": 20.6, "with_defects": 17.5}, "with boundaries that limit free paths to 100 nm, at 300 K": {"pure": 58.6, "with_defects": 41.6}, "with boundaries that limit free paths to 1000 nm, at 300 K": {"pure": 138, "with_defects": 78.5}}, "below_which_half_of_the_heat_is_carried_by_relaxation_times_at_300_K": {"frequency_THz": {"pure": 3.4}, "free_path_nm": {"pure": 350}}, "mean_scattering_rates_of_phonons_at_300_K_per_ns": {"1 THz": {"by_the_defects": 0.17, "by_their_mass_alone": 0.0086, "by_their_bonds_alone": 0.17, "in_the_pure_crystal": 1.3}, "1.5 THz": {"by_the_defects": 0.91, "by_their_mass_alone": 0.044, "by_their_bonds_alone": 0.98, "in_the_pure_crystal": 2.4}, "2 THz": {"by_the_defects": 3.1, "by_their_mass_alone": 0.14, "by_their_bonds_alone": 4.0, "in_the_pure_crystal": 4.1}, "3 THz": {"by_the_defects": 26, "by_their_mass_alone": 0.75, "by_their_bonds_alone": 80, "in_the_pure_crystal": 13}, "4 THz": {"by_the_defects": 70, "by_their_mass_alone": 3.3, "by_their_bonds_alone": 72, "in_the_pure_crystal": 33}, "6 THz": {"by_the_defects": 18, "by_their_mass_alone": 25, "by_their_bonds_alone": 27, "in_the_pure_crystal": 29}}}, "lowest_resonance": {"frequency_THz": 3.8}, "the_guest's_neighbours": [{"to": "3 N", "distance_Å": 2.19, "stretching_constant_eV_per_Å2": 8.4}, {"to": "1 N", "distance_Å": 2.22, "stretching_constant_eV_per_Å2": 7.2}], "Ga's_neighbours_in_the_pure_crystal": [{"to": "4 N", "distance_Å": 1.95, "stretching_constant_eV_per_Å2": 7.9}], "principal_stiffnesses_against_moving_that_atom_alone_eV_per_Å2": {"Ca": [12.8, 15.1, 15.1], "Ga in the pure crystal": [17.7, 18.4, 18.4]}}}, "agreement": "At 300 K, 1e20 of these defects per cm³ lower the mean conductivity by 45% in r²SCAN, 43% in HSE06 and 43% in PBEsol. So the methods agree closely on the added resistivity, whose largest value is 1.06 times the smallest. Beside that of the Ga that it replaces, the guest's mean stiffness is 22% lower in r²SCAN, 21% lower in HSE06 and 21% lower in PBEsol. In every method the change of the bonds alone scatters more than that of mass. The lowest resonance is at 3.9 THz in r²SCAN, 4.1 THz in HSE06 and 3.8 THz in PBEsol.", "structure": {"host": {"cell_in_Å": {"r²SCAN": {"a": 3.189, "c": 5.193}, "HSE06": {"a": 3.184, "c": 5.18}, "PBEsol": {"a": 3.181, "c": 5.182}}, "sites_in_r²SCAN": [["Ga", "2b", 0.3333, 0.6667, 0.0], ["N", "2b", 0.3333, 0.6667, 0.3768]], "starting_structure": "a calculated one from the Materials Project"}, "the_guest's_place_in_r²SCAN_as_fractions_of_the_cell": [0.333, 0.666, 0.992], "nearby_atoms_in_r²SCAN_in_Å_from_the_guest_with_x_along_a_and_y_in_the_plane_of_a_and_b": [["Ca", 0.0, 0.0, 0.0], ["N", 1.83, -1.05, -0.69], ["N", 0.0, 2.11, -0.69], ["N", -1.82, -1.05, -0.69], ["N", 0.0, 0.0, 2.25], ["N", 0.0, 0.0, -3.15], ["Ga", 1.64, -0.94, -2.57], ["Ga", 0.0, 1.89, -2.57], ["Ga", -1.64, -0.95, -2.57], ["Ga", -1.59, 2.81, 0.03], ["Ga", 1.63, -2.78, 0.03], ["Ga", 3.23, -0.02, 0.03], ["Ga", 1.6, 2.8, 0.03], ["Ga", -3.22, -0.02, 0.03], ["Ga", -1.63, -2.78, 0.03], ["Ga", 1.6, -0.92, 2.68], ["Ga", 0.0, 1.85, 2.68], ["Ga", -1.6, -0.92, 2.68]]}, "notes": {"on all the methods": ["These values are for this defect alone, spread at random, with no clusters or precipitates. The higher concentrations may be far more than the crystal can dissolve.", "A charged defect comes with free carriers or with other defects that balance its charge, and their own scattering is left out, as is any heat that carriers conduct. For a shallow dopant, the free carriers can scatter more than the dopant does.", "The charge's pull on the ions is included only within the supercell. In 16 tests in r²SCAN, carrying it on to 11 Å by Coulomb's law typically raised the added resistivity by about 10% (from −4 to +21%), so it's probably a little low here, unless other charges screen that pull. The rates at the lowest frequencies typically rose by half, and at most nearly threefold, while some others fell. In 56 more tests it moved the lowest resonance by over 10% in about a tenth, and at most by a factor of two.", "Spin–orbit coupling is left out.", "In r²SCAN, the added resistivity at 1e20 per cm³ changes by 1.5% without the finest mesh of wavevectors, by relaxation times, and by 4.1% if the second neighbours' own force constants come from the strain alone.", "The pure crystal's own force constants and scattering rates were calculated once beforehand, in 599 core-hours, which the runs below leave out.", "VASP prints its BRMIX warning once in a charged cell's first, rough run, since that starts from neutral atoms' density. That one is harmless."]}, "run_times": ["r²SCAN relaxation in VASP, 2 runs (72 to 192 atoms): 819 to 1,695 s each on 32 vCPUs (AMD EPYC, Intel Xeon).", "r²SCAN relaxation in VASP (72 atoms): 143 s on 16 vCPUs (AMD EPYC).", "r²SCAN force constants in VASP, 2 runs (72 atoms): 1,220 to 2,315 s each on 16 vCPUs (AMD EPYC, Intel Xeon).", "the change in the force constants, and the supercell's stability, 4 runs: 2 s each on 4 vCPUs (AMD EPYC).", "r²SCAN force constants in VASP, 3 runs (192 atoms): 2,147 to 5,359 s each on 32 vCPUs (AMD EPYC, Intel Xeon).", "the T-matrix, and the Boltzmann equation in phono3py, 3 runs: 224 to 257 s each on 16 vCPUs (AMD EPYC).", "the scattering's phase shifts, for any resonances, 3 runs: 48 to 58 s each on 16 vCPUs (AMD EPYC).", "HSE06 relaxation in VASP (72 atoms): 834 s on 32 vCPUs (AMD EPYC).", "HSE06 force constants in VASP, 3 runs (72 atoms): 1,554 to 1,748 s each on 32 vCPUs (AMD EPYC, Intel Xeon).", "PBEsol relaxation in VASP (72 atoms): 197 s on 16 vCPUs (AMD EPYC).", "PBEsol force constants in VASP (72 atoms): 790 s on 16 vCPUs (AMD EPYC)."]}